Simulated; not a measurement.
{"formula": "CuScS2", "space_group": "R3m", "property": "relaxed structure and formation energy", "method": {"name": "r²SCAN", "program": "dft", "known_error": "On compounds other than oxides and halides in our tests, it missed measured formation enthalpies by 0.06 eV per atom and volumes by 1.6% on average. Its competing phases and elements may have used any of our builds. Put on one zero, their energies agreed within 0.13 meV per atom in nine of ten, but about one magnetic run in fifty ended in another state."}, "notes": ["A learned potential took the relaxation's first steps, and DFT finished it. No distortion of lower symmetry was looked for, except any that an order of spins or orbitals brings, so the crystal may be unstable against one.", "The hull is built from a list of measured and predicted phases of these elements, in the same method. Most of those were relaxed by a learned potential and then loosely by DFT, which in a few left the potential's cell as it was.", "In our tests the cohesive energies of 22 transition metals missed by 0.4 eV per atom on average, and a compound carries its elements' errors in proportion.", "A label such as S1 counts that element's sites, in the structure's order.", "The formation energy is relative to fcc Cu, hcp Sc (ferromagnetic in r²SCAN, unlike the real metal; the moments lower that metal by about 40 meV per Sc atom) and orthorhombic S₈.", "r²SCAN puts Cu's and Ag's filled d levels too high, so such a compound's gap is typically 0.6 to 1.1 eV too narrow, and can close."], "structure": {"cell": {"a": 3.695, "c": 18.802}, "sites": [["Cu", "3a", 0, 0, 0], ["Sc", "3a", 0, 0, 0.1436], ["S", "3a", 0, 0, 0.3897], ["S", "3a", 0, 0, 0.8816]], "relaxed_in": "r²SCAN", "before_relaxation": {"source": "a calculated one from the Open Quantum Materials Database", "space_group": "R3m", "cell": {"a": 3.685, "c": 18.976}, "sites": [["Cu", "3a", 0, 0, 0], ["Sc", "3a", 0, 0, 0.1439], ["S", "3a", 0, 0, 0.3906], ["S", "3a", 0, 0, 0.8824]]}}, "values": {"formation_energy_eV_per_atom": -1.462, "energy_above_hull_meV_per_atom": 32, "cohesive_energy_eV_per_atom": 4.92, "band_gap_eV": 0.82, "gap_is_direct": false, "least_direct_gap_eV": 1.7, "density_g_per_cm3": 3.87, "volume_Å3_per_atom": 18.52, "magnetic_order": "none", "dimensions_of_bonding": 3, "is_polar": true, "nearest_neighbours_Å": {"Cu–S": 2.23, "Sc–S": 2.52}, "neighbours": {"Cu": "4 S (1 at 2.23 and 3 at 2.38 Å) and 1 Sc at 2.70 Å [CuS₄ tetrahedron, angles 102 to 116°]", "Sc": "6 S (3 at 2.52 and 3 at 2.69 Å), 1 Cu at 2.70 Å and 6 Sc at 3.69 Å [ScS₆ octahedron, angles 87 to 94°]", "S1": "3 Cu at 2.38 Å and 3 Sc at 2.69 Å", "S2": "1 Cu at 2.23 Å and 3 Sc at 2.52 Å"}, "shortest_distances_of_other_pairs_Å": {"Cu–Cu": 3.69}, "lowest_mixture_of_other_formulas": [{"formula": "Cu3ScS3", "space_group": "R-3", "share_of_atoms": 0.583, "formation_energy_eV_per_atom": -0.939, "structure_is_from": "the Materials Project"}, {"formula": "Sc2S3", "space_group": "Fddd", "share_of_atoms": 0.417, "formation_energy_eV_per_atom": -2.197, "structure_is_from": "the Materials Project"}], "energy_above_that_mixture_meV_per_atom": 1}, "measured": ["Measured on ScCuS2 (P3m1): band gap 2.05 eV (powder, diffuse reflection spectroscopy).", "Measured on ScCuS2 (P3m1): band gap 1.8 eV (optical absorption).", "Measured on ScCuS2 (P3m1): smallest direct gap 2.3 eV (optical absorption).", "Measured on ScCuS2 (P3m1): volume 18.40 Å³/atom (diffraction)."], "notes_on_the_results": {"notes": ["Through its 4 S, Cu shares a face with 1 Sc, and corners with 6 Cu (Cu–S–Cu 102°) and 9 Sc. Through its 6 S, Sc shares a face with 1 Cu, edges with 6 Sc, and corners with 9 Cu.", "The crystal lies 32 meV per atom above another structure of this formula, a measured one (COD 1527295) in space group P3m1. That structure has a formation energy of −1.493 eV per atom and 18.1 Å³ per atom, and is listed with 4 atoms in its primitive cell. On its own mesh of k-points, that structure's gap is 1.1 eV in r²SCAN.", "No moments survive from a start with parallel spins.", "The band gap is indirect, from Γ to the zone-boundary point k = (0, 0.5, 1). The least direct gap lies at Γ. Here k is in the reciprocal axes of the conventional cell."]}, "run_times": {"relaxation_and_ground_state": ["The learned potential PET-MAD, first guess at the structure, which DFT may not use (4 atoms): 9 s on 4 vCPUs (Intel Xeon).", "r²SCAN single point, 3 runs (4 atoms): from 6 s (512 k-points) to 10 s (108 k-points, spin-polarised) on 4 vCPUs (Intel Xeon), summing to 24 s.", "r²SCAN relaxation (4 atoms, 256 k-points, 4 steps): 7 s on 4 vCPUs (Intel Xeon).", "r²SCAN single point with band energies, 2 runs (4 atoms, 338 k-points): 7 s (bands at 9 k-points) and 14 s (bands at 180 k-points) on 4 vCPUs (Intel Xeon).", "Together these used 4.1 vCPU-minutes."]}}